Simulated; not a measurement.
{"title": "On fluorinated monoclinic HfO₂(-111), with 18.3 F per nm², one Hf atom takes 3 Me₂amd in exchange for the surface's halide", "sort": "ligand exchange", "process": "A model of a step in thermal atomic layer etching. Materials and reagents are varied systematically, so this pair needn't be a known or workable etch.", "surface": "fluorinated monoclinic HfO₂(-111), with 18.3 F per nm². The reacting atom is one of the top Hf atoms, chosen for its bonds to F. As prepared it has 5 F and 3 O as neighbours, of which 1 F is terminal. But the starting surface here is a rebuilt form that a search found, 1.19 eV below the prepared one in r²SCAN+rVV10, in which the Hf atom has already come out onto the surface, 6.3 Å from its site, and has 6 F as neighbours. An O and an F have also traded sites 8 Å from that atom, which gives 0.2 eV of that gain.", "notation": "Each energy is that of its equation's right side less the left, so it's negative where energy is released. What isn't in square brackets is a gas. Me₂amd is N,N'-dimethylacetamidinate.", "series": [{"series": "On fluorides and fluorinated surfaces, a metal atom takes 3 Me₂amd in exchange for the surface's halide", "what_changes": "the surface", "here": "fluorinated monoclinic HfO₂(-111), with 18.3 F per nm²"}, {"series": "On surfaces of HfO₂ that end in a halide, a metal atom takes 3 Me₂amd in exchange for the surface's halide", "what_changes": "the face or the site", "here": "fluorinated monoclinic HfO₂(-111), with 18.3 F per nm²"}, {"series": "On fluorinated monoclinic HfO₂(-111), with 18.3 F per nm², one Hf atom takes 3 of an anionic ligand in exchange for the surface's halide", "what_changes": "the ligand", "here": "Me₂amd"}, {"series": "On fluorinated monoclinic HfO₂(-111), with 18.3 F per nm², one Hf atom takes one Me₂amd after another", "what_changes": "their number", "here": 3}], "method": {"slab": "The slab was cut from the bulk crystal, with 3 trilayers, of which the lowest is held. Some of the top layer's O were each exchanged for two F, at places that were sought with the learned potential PET-MAD and ranked in r²SCAN+rVV10. That layer is an oxyfluoride, with about a quarter of the F below the surface. Its back has the same ending, which is held too. For this record DFT relaxed all but the 48 held atoms of the slab's 132 (Hf₃₆O₄₈F₄₈), in a periodic cell of 11.87 by 12.09 Å at 114° (1.31 nm²) that is 30 Å high.", "dft": "Plane-wave PAW DFT in our DFT code, with a cutoff of 570 eV (around which the plane waves fade out), the Γ point alone, Gaussian smearing of 0.02 eV and a dipole correction. Each gas is one molecule in a box, at the same cutoff. Structures were converged on r²SCAN+rVV10's own forces, to 0.03 eV/Å unless a doubt says otherwise, by our optimiser, in which a learned potential only chooses the next point. Each energy is then a single point with a search for lower electronic states, magnetic ones included. The values in HSE06-D3(BJ), rev-vdW-DF2, RPBE and ωB97M-V are such single points on r²SCAN+rVV10's structures, and not those methods' own minima or saddles. RPBE has no dispersion term, so can put a state that dispersion binds, as it does a large adsorbed molecule, far too high.", "search": "Each changed surface was searched with the potential PET-MAD-S 1.6, learned from r²SCAN without spin, with D3(BJ) added, in 432 to 816 relaxations from random starts, short hot dynamics, ligands placed anew and hops of anions. Only forms in which every ligand is whole and bonded to the reacting atom, and no other metal atom has moved by over 1.6 Å, were counted. Those counts include a deeper search, from new starts and with more moves of anions, for the starting surface, the surface with 2 Me₂amd on its Hf atom and 2 F fewer, the surface with 3 Me₂amd on its Hf atom and 3 F fewer and the surface without its Hf atom and 4 F. The prepared surface stays the start unless DFT puts another form over 0.1 eV lower. A further search began from a form of the state before that DFT had relaxed. More starts were then made from these states' forms and their relatives' (with other ligands, or more or fewer, on this slab or a like one), and most were first relaxed and ranked with a second learned potential. Such a start led DFT to the given form of [the starting surface] and [the surface without its Hf atom and 4 F]. This record's counts and times leave out that ranking, and the starts that weren't kept. Molecules' shapes and spins were searched with the learned potential OrbMol-v2. DFT relaxed the lowest one or few of each, and its own lowest is given. A lower form may exist."}, "known_errors": ["This sort missed our check against the temperatures at which chlorosilanes and TiCl₄ begin to etch fluoride powders, which tests only an order. Over 17 cases, the energy of an atom's whole removal from one flat face in r²SCAN+rVV10 put 28 of 38 like pairs (74%) in the measured order, where the mark was 75% and chance gives 50%. Those cases rest on seven slabs, and no other ligand or sort of surface was tested.", "A search with twice the effort and another seed led DFT to a form of one of the changed surfaces over 0.1 eV lower in 11 of 46 repeated cases (by up to 1.33 eV). Those repeats were made without any deeper search. On halides, slabs with 1.5 to 2.1 times the atoms changed 12 cases' energies by 0.076 eV on average (2.1% of their mean size), and by at most 0.22. VASP, on the same structures and where it found the same total moments, changed 26 cases' energies by 0.035 eV on average (1.3% of their mean size), and by at most 0.18. A finer k-mesh changed 24 cases' energies by 0.007 eV on average (0.2% of their mean size), and by at most 0.08.", "With two or more ligands on the atom, one search alone can miss a far lower form. ", "Molecules and crystals passed our check of the changes between like cases, against measured or tabulated enthalpies, which include the vibrations that these energies lack. r²SCAN+rVV10's mean errors, with their shares of the enthalpies' mean size, were 0.17 eV (5%) for 19 sublimations of halides, 0.10 eV (9%) for 13 gaseous dimers and adducts, 0.31 eV (33%) for 9 gas reactions that each exchange two to four F for Cl (half of it from InF₃ alone) and 0.33 eV (35%) for 4 reactions that form gaseous acetylacetonates. In the first two groups its values mostly lie above the enthalpies. On r²SCAN+rVV10's structures the four shares were 4, 8, 50 and 52% in HSE06-D3(BJ); 11, 10, 39 and 46% in rev-vdW-DF2; 43, 42, 41 and 53% in RPBE; 4, 5, 35 and 24% in ωB97M-V.", "Energies are electronic ones, extrapolated to no smearing, with no zero-point, thermal or entropy terms and no spin–orbit coupling. They hold for this slab and coverage, and the slab's size wasn't varied for this case.", "These are differences between minima. No barrier was calculated, nor any decomposition of the ligands, and each gas is the one written molecule, though some would condense or form larger ones."], "doubts": ["Some of these results are doubtful; see the notes after them."], "values": [{"quantity": "energy to take up the last ligand from its acid", "definition": "[the surface with 2 Me₂amd on its Hf atom and 2 F fewer] + H(Me₂amd) → [the surface with 3 Me₂amd on its Hf atom and 3 F fewer] + HF", "eV": {"r²SCAN+rVV10": 0.49, "HSE06-D3(BJ)": 0.51, "rev-vdW-DF2": 0.6, "RPBE": 2.11, "ωB97M-V": 0.33}, "agreement": "The 4 methods with dispersion agree on the sign, and span 0.27 eV, or 55% of r²SCAN+rVV10's value. RPBE, without dispersion, has the same sign as r²SCAN+rVV10."}, {"quantity": "energy for the atom to leave with its ligands", "definition": "[the surface with 3 Me₂amd on its Hf atom and 3 F fewer] → [the surface without its Hf atom and 4 F] + HfF(Me₂amd)₃", "eV": {"r²SCAN+rVV10": 4.06, "HSE06-D3(BJ)": 3.97, "rev-vdW-DF2": 3.1, "RPBE": -0.55, "ωB97M-V": 4.3}, "agreement": "The 4 methods with dispersion agree on the sign, and span 1.20 eV, or 30% of r²SCAN+rVV10's value. RPBE, without dispersion, has the opposite sign to r²SCAN+rVV10."}, {"quantity": "energy for the atom to leave as its plain halide", "definition": "[the starting surface] → [the surface without its Hf atom and 4 F] + HfF₄", "eV": {"r²SCAN+rVV10": 2.78, "HSE06-D3(BJ)": 2.59, "rev-vdW-DF2": 2.19, "RPBE": 1.03, "ωB97M-V": 2.87}, "agreement": "The 4 methods with dispersion agree on the sign, and span 0.68 eV, or 24% of r²SCAN+rVV10's value. RPBE, without dispersion, has the same sign as r²SCAN+rVV10."}, {"quantity": "energy of the whole removal from this site", "definition": "[the starting surface] + 3 H(Me₂amd) → [the surface without its Hf atom and 4 F] + HfF(Me₂amd)₃ + 3 HF", "eV": {"r²SCAN+rVV10": 4.02, "HSE06-D3(BJ)": 3.71, "rev-vdW-DF2": 3.5, "RPBE": 3.41, "ωB97M-V": 3.95}, "agreement": "The 4 methods with dispersion agree on the sign, and span 0.52 eV, or 13% of r²SCAN+rVV10's value. RPBE, without dispersion, has the same sign as r²SCAN+rVV10."}], "notes": ["With 2 Me₂amd, 1 of the surface's own O has changed site. That state's energy includes this, on which the methods can differ much.", "With 3 Me₂amd, 1 of the surface's own O has changed site. That state's energy includes this, on which the methods can differ much."], "states": {"about": "All of these are r²SCAN+rVV10's, unless a key names another method. An atom's number is its place in the cell, and a bonded neighbour is any atom within about 1.3 times the sum of the covalent radii. A slab's gap and edges are those of the whole thin slab at its k-points, surface states and underside included, so they aren't the material's own. Where a molecule has no bound empty level, its LUMO is a state of its box. The dipole is the whole cell's, and is positive where its positive end is on top. Numbers differ from state to state. Positions are those of the reacting atom, its ligands and their bonded neighbours, or of the atoms around a vacancy, with the vacuum along +z.", "each": [{"state": "the starting surface", "formula": "Hf₃₆O₄₈F₄₈", "other_starts_relaxed_by_dft_lie_higher_by_eV": [0.22, 0.35, 0.62, 0.67, 0.68, 0.76, 0.77, 0.9, 1.19], "bonded_neighbours_Å": {"Hf112": "F127 1.88, F131 1.89, F95 1.89, F125 2.19, F130 2.20, F128 2.22"}, "bonds_that_tie_it_to_the_surface_Å": {"Hf112": [2.19, 2.2, 2.22]}, "bader_charges_e": {"Hf112": 2.85}, "gap_eV": {"r²SCAN+rVV10": 5.09, "HSE06-D3(BJ)": 6.27}, "band_edges_from_the_vacuum_eV": {"r²SCAN+rVV10": {"highest_filled": -9.91, "lowest_empty": -4.83}, "HSE06-D3(BJ)": {"highest_filled": -10.78, "lowest_empty": -4.51}}, "dipole_e_Å": -0.24, "positions_Å": "F95 0.26 -3.77 18.75; Hf112 -0.50 -2.18 18.07; F125 -1.22 -0.74 16.59; F127 -1.98 -1.86 19.19; F128 0.85 -2.43 16.33; F130 -1.84 -3.41 16.84; F131 0.70 -0.86 18.68"}, {"state": "the surface with 2 Me₂amd on its Hf atom and 2 F fewer", "formula": "Hf₃₆C₈H₁₈N₄O₄₈F₄₆", "other_starts_relaxed_by_dft_lie_higher_by_eV": [0.0, 0.05, 0.46, 0.46, 1.74, 1.74, 1.82, 1.83], "bonded_neighbours_Å": {"Hf112": "F120 2.10, F128 2.14, F116 2.26, N146 2.13, N135 2.16, N131 2.16, N150 2.20, C148 2.58, C133 2.58"}, "bonds_that_tie_it_to_the_surface_Å": {"Hf112": [2.1, 2.14, 2.26]}, "ligands'_bonds_to_metal_atoms_Å": ["Me₂amd: N131–Hf112 2.16, C133–Hf112 2.58, N135–Hf112 2.16", "Me₂amd: N146–Hf112 2.13, C148–Hf112 2.58, N150–Hf112 2.20"], "rise_from_its_starting_place_Å": -0.09, "bader_charges_e": {"Hf112": 2.7, "N131": -1.33, "N135": -1.34, "N146": -1.32, "N150": -1.34, "sum over the ligands": -0.98}, "gap_eV": {"r²SCAN+rVV10": 2.73, "HSE06-D3(BJ)": 3.64}, "dipole_e_Å": 1.38}, {"state": "the surface with 3 Me₂amd on its Hf atom and 3 F fewer", "formula": "Hf₃₆C₁₂H₂₇N₆O₄₈F₄₅", "other_starts_relaxed_by_dft_lie_higher_by_eV": [0.83, 0.86, 0.95, 2.01, 2.01, 2.18, 2.93], "bonded_neighbours_Å": {"Hf111": "N145 2.16, N160 2.21, N164 2.23, N134 2.26, N149 2.27, N130 2.49, F127 2.18, F119 2.18, C162 2.63, C147 2.66, C132 2.74"}, "bonds_that_tie_it_to_the_surface_Å": {"Hf111": [2.18, 2.18]}, "ligands'_bonds_to_metal_atoms_Å": ["Me₂amd: N130–Hf103 2.31, N130–Hf111 2.49, N134–Hf111 2.26", "Me₂amd: N145–Hf111 2.16, C147–Hf111 2.66, N149–Hf111 2.27", "Me₂amd: N160–Hf111 2.21, C162–Hf111 2.63, N164–Hf111 2.23"], "rise_from_its_starting_place_Å": 0.09, "bader_charges_e": {"Hf111": 2.65, "N130": -1.29, "N134": -1.33, "N145": -1.34, "N149": -1.34, "N160": -1.32, "N164": -1.32, "sum over the ligands": -1.61}, "gap_eV": {"r²SCAN+rVV10": 2.32, "HSE06-D3(BJ)": 3.22}, "band_edges_from_the_vacuum_eV": {"r²SCAN+rVV10": {"highest_filled": -4.46, "lowest_empty": -2.15}, "HSE06-D3(BJ)": {"highest_filled": -5.02, "lowest_empty": -1.8}}, "dipole_e_Å": 1.75, "positions_Å": "Hf103 -1.73 -0.33 14.65; Hf111 -0.32 -2.25 18.16; F119 0.80 -2.44 16.29; F127 -1.71 -3.30 16.85; N130 -1.60 -0.50 16.95; C131 -3.03 -0.40 17.37; C132 -0.78 0.40 17.63; C133 -1.24 1.77 18.02; N134 0.36 -0.10 17.97; C135 1.36 0.72 18.63; H136 -3.64 0.25 16.72; H137 -3.48 -1.39 17.38; H138 -3.12 0.01 18.38; H139 -1.40 1.80 19.10; H140 -0.46 2.49 17.78; H141 -2.16 2.06 17.52; H142 1.01 1.03 19.61; H143 1.59 1.60 18.03; H144 2.28 0.14 18.74; N145 0.18 -4.29 18.66; C146 -0.43 -5.60 18.63; C147 1.50 -4.09 18.80; C148 2.50 -5.19 18.97; N149 1.80 -2.80 18.75; C150 3.16 -2.33 18.76; H151 0.04 -6.27 17.91; H152 -0.41 -6.09 19.61; H153 -1.47 -5.50 18.33; H154 3.13 -4.99 19.85; H155 2.01 -6.15 19.09; H156 3.16 -5.24 18.11; H157 3.88 -3.12 18.55; H158 3.42 -1.88 19.73; H159 3.30 -1.55 18.01; N160 -0.35 -1.72 20.30; C161 0.63 -1.64 21.35; C162 -1.52 -2.32 20.49; C163 -1.98 -2.87 21.80; N164 -2.19 -2.46 19.35; C165 -3.42 -3.21 19.29; H166 1.52 -1.14 20.97; H167 0.27 -1.07 22.21; H168 0.95 -2.63 21.71; H169 -1.67 -3.92 21.88; H170 -3.07 -2.85 21.88; H171 -1.55 -2.32 22.64; H172 -4.26 -2.65 19.72; H173 -3.67 -3.43 18.25; H174 -3.36 -4.17 19.81"}, {"state": "H(Me₂amd)", "formula": "C₄H₁₀N₂", "other_starts_relaxed_by_dft_lie_higher_by_eV": [0.05], "bonded_neighbours_Å": {"H1": "N2 1.00"}, "bader_charges_e": {"H1": 0.39, "N6": -1.24}}, {"state": "HF", "formula": "HF", "bonded_neighbours_Å": {"H1": "F2 0.92"}, "bader_charges_e": {"H1": 0.72, "F2": -0.72}}, {"state": "the surface without its Hf atom and 4 F", "formula": "Hf₃₅O₄₈F₄₄", "other_starts_relaxed_by_dft_lie_higher_by_eV": [0.29, 0.32, 0.35, 0.35, 0.69, 0.93, 1.0, 1.0, 1.02, 1.18], "bonded_neighbours_Å": {"F124": "Hf105 1.89", "F126": "Hf111 1.89", "F121": "Hf103 1.89", "Hf105": "F124 1.89, F100 2.22, O93 2.11, O110 2.14, O88 2.18, O86 2.21, O80 2.23", "F123": "Hf106 1.90", "Hf112": "F127 1.87, F116 2.10, F99 2.22, F113 2.43, O85 2.05, O110 2.12, O88 2.14", "Hf106": "F123 1.90, F119 2.18, O89 2.10, O108 2.12, O85 2.14, O91 2.23, O79 2.27"}, "gap_eV": {"r²SCAN+rVV10": 5.04, "HSE06-D3(BJ)": 6.23}, "dipole_e_Å": -0.01, "positions_Å": "Hf105 -3.50 9.35 14.50; Hf106 2.61 13.06 14.53; Hf112 -0.61 10.79 15.18; F121 -6.46 10.78 16.63; F123 2.82 12.85 16.41; F124 -3.72 9.42 16.38; F126 -7.11 7.24 16.94"}, {"state": "HfF(Me₂amd)₃", "formula": "HfC₁₂H₂₇N₆F", "other_starts_relaxed_by_dft_lie_higher_by_eV": [0.04], "bonded_neighbours_Å": {"Hf1": "F2 1.94, N7 2.21, N18 2.23, N37 2.24, N22 2.25, N33 2.26, N3 2.26, C20 2.64, C5 2.68, C35 2.70"}, "bader_charges_e": {"Hf1": 2.65, "F2": -0.74, "N3": -1.33, "N7": -1.33, "N18": -1.31, "N22": -1.33, "N33": -1.33, "N37": -1.33}, "homo_lumo_gap_eV": {"r²SCAN+rVV10": 3.85, "HSE06-D3(BJ)": 4.45}, "positions_Å": "Hf1 10.40 8.98 10.66; F2 11.34 7.30 10.55; N3 8.46 7.87 11.04; C4 7.44 7.20 10.29; C5 8.23 8.53 12.16; C6 6.91 8.57 12.87; N7 9.30 9.22 12.57; C8 9.25 10.08 13.72; H9 7.90 6.66 9.47; H10 6.70 7.89 9.87; H11 6.89 6.46 10.89; H12 7.05 8.54 13.95; H13 6.40 9.51 12.63; H14 6.26 7.75 12.57; H15 9.24 9.52 14.66; H16 8.38 10.75 13.72; H17 10.14 10.71 13.72; N18 12.05 9.86 11.87; C19 12.68 9.48 13.11; C20 12.78 10.12 10.79; C21 14.27 10.22 10.81; N22 12.04 10.19 9.70; C23 12.59 10.42 8.39; H24 11.92 9.13 13.81; H25 13.41 8.67 12.99; H26 13.20 10.32 13.59; H27 14.61 10.74 11.71; H28 14.66 10.73 9.93; H29 14.70 9.21 10.84; H30 13.20 9.58 8.03; H31 11.76 10.54 7.68; H32 13.19 11.33 8.34; N33 8.98 10.47 9.71; C34 8.14 11.60 10.00; C35 9.00 9.87 8.53; C36 8.22 10.33 7.33; N37 9.77 8.80 8.52; C38 9.99 8.01 7.34; H39 8.42 12.50 9.44; H40 7.08 11.41 9.81; H41 8.24 11.85 11.06; H42 7.42 9.62 7.10; H43 7.78 11.31 7.48; H44 8.87 10.36 6.45; H45 10.52 8.56 6.55; H46 9.05 7.63 6.90; H47 10.60 7.15 7.60"}, {"state": "HfF₄", "formula": "HfF₄", "bonded_neighbours_Å": {"Hf1": "F5 1.89, F2 1.89, F4 1.89, F3 1.89"}, "bader_charges_e": {"Hf1": 2.78, "F5": -0.69}}]}, "notes_on_the_results": {"doubts": ["In the surface with 2 Me₂amd on its Hf atom and 2 F fewer, 5 atoms that lay over 6 Å from the site have moved by over 0.9 Å, so its energy includes a wider rearrangement, and may depend on the cell.", "In the surface with 3 Me₂amd on its Hf atom and 3 F fewer, 4 atoms that lay over 6 Å from the site have moved by over 0.9 Å, so its energy includes a wider rearrangement, and may depend on the cell."]}, "run_times": ["r²SCAN+rVV10 relaxation in our DFT code, with the learned potential PET-MAD choosing the steps, 53 runs (127 to 174 atoms): 49 to 676 s each on 16 vCPUs (AMD EPYC, AMD EPYC 9755, Intel Xeon).", "r²SCAN+rVV10 single point in our DFT code, with a search for lower electronic states, 53 runs (127 to 174 atoms): 107 to 775 s each on 16 vCPUs (AMD EPYC, AMD EPYC 9755, Intel Xeon).", "search for low forms with the learned potential PET-MAD and D3(BJ), 15 runs (127 to 174 atoms): 1,210 to 8,086 s each on 16 vCPUs (AMD EPYC, Intel Xeon).", "search for low forms with the learned potential PET-MAD and D3(BJ), 2 runs (132 atoms): 2,645 to 3,143 s each on 32 vCPUs (AMD EPYC).", "rev-vdW-DF2 single point in our DFT code, with a search for lower electronic states, 5 runs (127 to 174 atoms): 71 to 339 s each on 16 vCPUs (AMD EPYC, AMD EPYC 9755, Intel Xeon).", "RPBE single point in our DFT code, with a search for lower electronic states, 5 runs (127 to 174 atoms): 51 to 153 s each on 16 vCPUs (AMD EPYC, AMD EPYC 9755, Intel Xeon).", "HSE06-D3(BJ) single point in our DFT code, with a search for lower electronic states, 3 runs (127 to 132 atoms): 23 to 25 s each on one H100.", "ωB97M-V single point in our DFT code, with a search for lower electronic states, 3 runs (127 to 132 atoms): 56 to 64 s each on one H100.", "HSE06-D3(BJ) single point in our DFT code, with a search for lower electronic states, 2 runs (160 to 174 atoms): 1,125 to 1,319 s each on 16 vCPUs (AMD EPYC).", "ωB97M-V single point in our DFT code, with a search for lower electronic states, 2 runs (160 to 174 atoms): 2,456 to 5,434 s each on 16 vCPUs (AMD EPYC, Intel Xeon).", "search for a molecule's low forms with the learned potential OrbMol-v2, 4 runs (2 to 47 atoms): 16 to 321 s each on 8 vCPUs (AMD EPYC, Intel Xeon).", "r²SCAN+rVV10 relaxation of a molecule in our DFT code, with the learned potential OrbMol-v2 choosing the steps, 6 runs (2 to 47 atoms): 12 to 255 s each on 16 vCPUs (AMD EPYC).", "r²SCAN+rVV10 single point of a molecule in our DFT code, with a search for lower electronic states, 4 runs (2 to 16 atoms): 32 to 57 s each on 8 vCPUs (AMD EPYC).", "rev-vdW-DF2 single point of a molecule in our DFT code, with a search for lower electronic states, 3 runs (2 to 16 atoms): 18 to 47 s each on 8 vCPUs (AMD EPYC).", "RPBE single point of a molecule in our DFT code, with a search for lower electronic states, 3 runs (2 to 16 atoms): 9 to 29 s each on 8 vCPUs (AMD EPYC).", "HSE06-D3(BJ) single point of a molecule in our DFT code, with a search for lower electronic states (16 atoms): 27 s on 16 vCPUs (AMD EPYC).", "ωB97M-V single point of a molecule in our DFT code, with a search for lower electronic states (16 atoms): 129 s on 16 vCPUs (AMD EPYC).", "HSE06-D3(BJ) single point of a molecule in our DFT code, with a search for lower electronic states (2 atoms): 19 s on 8 vCPUs (AMD EPYC).", "ωB97M-V single point of a molecule in our DFT code, with a search for lower electronic states (2 atoms): 66 s on 8 vCPUs (AMD EPYC).", "r²SCAN+rVV10 single point of a molecule in our DFT code, with a search for lower electronic states, 2 runs (47 atoms): 164 to 172 s each on 16 vCPUs (AMD EPYC).", "rev-vdW-DF2 single point of a molecule in our DFT code, with a search for lower electronic states (47 atoms): 82 s on 16 vCPUs (AMD EPYC).", "RPBE single point of a molecule in our DFT code, with a search for lower electronic states (47 atoms): 61 s on 16 vCPUs (AMD EPYC).", "HSE06-D3(BJ) single point of a molecule in our DFT code, with a search for lower electronic states, 2 runs (5 to 47 atoms): 11 to 14 s each on one H200.", "ωB97M-V single point of a molecule in our DFT code, with a search for lower electronic states (47 atoms): 37 s on one H200.", "ωB97M-V single point of a molecule in our DFT code, with a search for lower electronic states (5 atoms): 17 s on one H100."]}